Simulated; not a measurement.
{"fragment": "Ni(CH3C(O)CHC(CH2)O)", "formula": "NiC5H6O2", "face": "Ni(111)", "about": "Part of a network of reactions for the thermal atomic layer deposition of Ni on itself. The slab was cut from the crystal at rev-vdW-DF2's lattice (a = 3.497 Å), and is 6.1 Å thick, with its lowest 50% of atoms held. It's a magnet in rev-vdW-DF2, with up to 0.7 μB on an atom, and the learned potentials that proposed its structures take no spin. In rev-vdW-DF2's tests of this slab with Cl, CO and an adatom, a finer k-mesh than the energies' moved an energy of adsorption by up to 0.01 eV (0.8%), a wider cell (where the site was the same) by 0.007 eV (0.4%), and more held layers by 0.01 eV (0.6%), where the percentages are of those energies' mean size. r²SCAN+rVV10 makes the clean slab a stronger magnet than rev-vdW-DF2 does (0.81 μB an atom against 0.65), and can stand apart on it: counted from CH₄ and H₂, it puts a C atom 0.48 eV higher, against at most 0.13 on the pure metals without spin.", "method": "Plane-wave PAW DFT. rev-vdW-DF2 made the structures and vibrations, from starts that learned potentials proposed, and r²SCAN+rVV10, optB88-vdW and RPBE are single points on those structures. optB88-vdW is close kin to rev-vdW-DF2, so their agreement shows little, and RPBE has no dispersion, so it binds large fragments too weakly. A star marks what is adsorbed. Each fragment is alone in its cell on a clean face, where a film that grows is crowded and rough. Energies are electronic, with no zero-point energy unless they say so. The slab is Ni64, with its lowest 32 atoms held, in a cell of 0.85 nm² by 25 Å, with a dipole correction. Its k-mesh is 2×2 shifted for structures and 3×3 shifted for energies, which are extrapolated from a Gaussian smearing of 0.2 eV. Each energy had a search for lower electronic states. rev-vdW-DF2's also tested for a magnet, and the other methods have spin only where it found one. Free molecules and solids were relaxed in rev-vdW-DF2 too, in cells and meshes of their own, and each method has one cutoff for them and the slab. Atoms count as bonded within 1.22 times the sum of their covalent radii plus 0.1 Å, and hollows of different stacking aren't told apart. Wavenumbers are with the slab held still, so by the reduced mass the stretch of a bond to one of its atoms is too low, by up to about half where that atom is much the lighter.", "search": "The learned potential PET-MAD relaxed 112 starts, which were made by docking it at random sites. It then tried 96 changes to the lowest. Another learned potential relaxed 144 more starts. DFT relaxed 5 of the proposed structures.", "known_errors": ["Against 9 binding energies of H, O and small molecules on Ru, Rh and Ir, derived from measurements, the mean absolute error was 0.33 eV (29% of the mean size) in rev-vdW-DF2, 0.49 (43%) in r²SCAN+rVV10, 0.33 (29%) in optB88-vdW and 0.29 (25%) in RPBE. In rev-vdW-DF2, all of them were too strong. RPBE's error is mostly that of NH₃ and two alkanes, which it binds too weakly or not at all. In rev-vdW-DF2, 7 differences between them of over 0.2 eV (0.61 on average) were 25% off, and 100% had the right sign. So rev-vdW-DF2 missed our pass mark (0.2 eV and 25%, with differences under 50% off and 85% right in sign). Trends between faces are barely tested. No measured case had a halogen, a precursor or a large ligand, or was on Mo or a compound.", "In all 26 whole reactions that were checked against tabulated enthalpies (of metal halides, carbonyls and RuO₄), all four methods put the way from the gaseous precursor to the film too far uphill, by a mean 1.6 to 1.9 eV a molecule (47% to 57% of the mean size). Their spread doesn't show this error, and how it's shared among the steps is unknown.", "A random 75 early fragments were searched again, about three times as hard and from another seed. In rev-vdW-DF2 that found a state over 0.1 eV lower (3% of a mean formation energy) in 6 of them, by at most 0.8 eV. The larger ones among them had had about 50 to 65 starts on PET-MAD, where later ones have 112."], "first_starts_that_became_something_else_on_PET-MAD": {"Ni(CH3C(O)CC(CH2)O)* + H*": 2, "NiH(CH3C(O)CC(CH2)O)*": 2}, "formation_energy_eV": {"reaction": "Ni(solid) + 5 CH4(g) + 2 H2O(g) → Ni(CH3C(O)CHC(CH2)O)* + 9 H2(g)", "rev-vdW-DF2": 5.32, "r²SCAN+rVV10": 5.52, "optB88-vdW": 5.07, "RPBE": 7.59, "range": "2.52 eV, 43% of their mean size (0.45 eV without RPBE)", "signs": "agree"}, "in_rev-vdW-DF2": {"bonded": "Ni to 3 Ni; C to 1 Ni (×2); O to 1 Ni", "bonds_to_the_slab_Å": {"Ni1–Ni(s)": [2.26, 2.36, 2.66], "C2–Ni(s)": [1.99], "O6–Ni(s)": [2.03], "C7–Ni(s)": [2.09]}, "own_bonds_Å": {"C2–C5": 1.45, "Ni1–O6": 1.96, "C5–O6": 1.33, "C5–C7": 1.45, "C7–C9": 1.45, "C9–C10": 1.5, "Ni1–O14": 1.92, "C9–O14": 1.27}, "bader_charge_e": -0.3, "bader_charges_e": {"Ni1": 0.55, "C2": -0.14, "C5": 0.57, "O6": -1.07, "C7": -0.14, "C9": 0.81, "C10": 0.01, "O14": -1.11}, "work_function_eV": {"clean": 5.33, "with_it": 4.44}, "d_band_centre_of_the_bonded_atoms_when_clean_eV": -1.46, "moment_of_the_cell_μB": {"clean": 41.45, "with_it": 41.94}, "largest_move_of_a_slab_atom_Å": 0.19, "wavenumbers_cm-1": "47 71 79 88 111 153 193 194 248 256 265 295 374 390 427 529 549 608 650 687 804 876 902 924 979 995 1001 1150 1219 1279 1339 1376 1402 1412 1426 1479 2936 2987 3004 3031 3042 3065", "poses_and_their_eV_above_it_on_the_structures_mesh": [["Ni to 3 Ni; C to 1 Ni (×2); O to 1 Ni", 0.0], ["Ni to 3 Ni; C to 3 Ni; C to 1 Ni (×2); O to 1 Ni", 0.1], ["Ni to 3 Ni; C to 1 Ni (×3)", 0.19]], "structure_Å": "Ni1 0.00 0.00 1.85; C2 -2.99 2.95 2.12; H3 -3.00 3.96 2.53; H4 -3.81 2.31 2.47; C5 -1.70 2.28 2.12; O6 -1.70 0.95 2.09; C7 -0.47 3.04 2.27; H8 -0.61 4.10 2.50; C9 0.73 2.47 2.86; C10 1.72 3.42 3.48; H11 1.52 3.49 4.56; H12 1.66 4.42 3.04; H13 2.74 3.02 3.35; O14 0.97 1.23 2.96; Ni(s) 0.72 0.87 -0.10; Ni(s) -0.58 -1.34 0.00; Ni(s) -1.82 0.79 0.07; Ni(s) -3.07 3.02 0.13; Ni(s) -0.53 3.03 0.18"}, "run_times": ["a search for a fragment's poses with the learned potential PET-MAD (78 atoms): 722 s on 16 vCPUs (AMD EPYC).", "relaxations with a learned potential, and not DFT (78 atoms): 44 s on one shared H100.", "rev-vdW-DF2 relaxation of a slab, 6 runs (64 to 78 atoms): 78 to 870 s each on 16 vCPUs (AMD EPYC, Intel Xeon).", "rev-vdW-DF2 single point on a slab, with a search for lower electronic states, 4 runs (64 to 78 atoms): 123 to 237 s each on 16 vCPUs (AMD EPYC).", "r²SCAN+rVV10 single point on a slab, with a search for lower electronic states, 2 runs (64 to 78 atoms): 859 to 1,663 s each on 16 vCPUs (AMD EPYC, Intel Xeon).", "optB88-vdW single point on a slab, with a search for lower electronic states, 2 runs (64 to 78 atoms): 322 to 463 s each on 16 vCPUs (Intel Xeon).", "RPBE single point on a slab, with a search for lower electronic states, 2 runs (64 to 78 atoms): 187 to 444 s each on 16 vCPUs (Intel Xeon).", "rev-vdW-DF2 force constants of an adsorbate by finite differences in the DFT code, 3 runs (78 atoms): 631 to 1,008 s each on 16 vCPUs (AMD EPYC)."]}